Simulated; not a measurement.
{"step": "MoO(OH)Cl2* → MoOCl2* + OH*", "face": "Mo₅Si₃(110)", "about": "Part of a network of reactions for the thermal atomic layer deposition of Mo5Si3 on itself. The slab was cut from the crystal at rev-vdW-DF2's lattice (a = 9.661, c = 4.905 Å), and is 6.8 Å thick, with its lowest 39% of atoms held and Si outermost. In rev-vdW-DF2 it had the lowest surface energy of 18 endings of 3 low-index faces that aren't polar, each in its smallest cell, at chemical potentials midway between those of the film's equilibria with its two neighbouring solids. In rev-vdW-DF2's tests of this slab with Cl, CO and an adatom, a finer k-mesh than the energies' moved an energy of adsorption by up to 0.01 eV (0.7%), a wider cell (where the site was the same) by 0.010 eV (0.5%), and more held layers by 0.11 eV (5.8%), where the percentages are of those energies' mean size.", "method": "Plane-wave PAW DFT in our DFT code. rev-vdW-DF2 made the structures and vibrations, from starts that learned potentials proposed, and r²SCAN+rVV10, optB88-vdW and RPBE are single points on those structures. optB88-vdW is close kin to rev-vdW-DF2, so their agreement shows little, and RPBE has no dispersion, so it binds large fragments too weakly. A star marks what is adsorbed. Each fragment is alone in its cell on a clean face, where a film that grows is crowded and rough. Energies are electronic, with no zero-point energy unless they say so. The slab is Mo30Si24, with its lowest 21 atoms held, in a cell of 1.01 nm² by 22.5 Å, with a dipole correction. Its k-mesh is 2×2 shifted for structures and 3×3 for energies, which are extrapolated from a Gaussian smearing of 0.2 eV. Each energy had a search for lower electronic states. rev-vdW-DF2's also tested for a magnet, and the other methods have spin only where it found one. Wavenumbers are with the slab held still, so by the reduced mass the stretch of a bond to one of its atoms is too low, by up to about half where that atom is much the lighter. Reactants and products are each at their lowest found, and apart, from runs that aren't among those timed here. Atoms count as bonded within 1.22 times the sum of their covalent radii plus 0.1 Å, and hollows of different stacking aren't told apart.", "search": "The learned potential PET-MAD began 18 scans and 40 guesses with the bonds half made, and refined the lowest, which it also tried at 24 other places. Another learned potential climbed from 32 copies of the lowest tops. A second search began from a low pose of MoO(OH)Cl2* that DFT had relaxed, and DFT also tried pulling that apart. DFT tried 3 of the lowest paths, and a lower one may exist. Moves between sites and conformers are taken to be faster than the step. One calculator jumped between all these structures, which is the likely cause of any warning on its trajectory's energy.", "known_errors": ["Against 15 barriers of small molecules on Ru, Rh, Ir and NiAl, derived from measurements (three are those of functionals that match molecular beams, one of them RPBE), the mean absolute error was 0.41 eV (46% of the mean size) in rev-vdW-DF2, 0.50 (55%) in r²SCAN+rVV10, 0.35 (39%) in optB88-vdW and 0.16 (18%) in RPBE. On average rev-vdW-DF2 put the 7 from the gas 0.56 eV (77%) too low, the 5 splittings on the surface 0.29 eV (31%) too low and the 3 recombinations 0.28 eV (22%) too high. In rev-vdW-DF2, 29 differences between them of over 0.2 eV (0.87 on average) were 58% off, and 86% had the right sign. So rev-vdW-DF2 missed our pass mark (0.2 eV and 25%, with differences under 50% off and 85% right in sign). RPBE met it. Trends between faces are barely tested. No measured case had a halogen, a precursor or a large ligand, or was on Mo or a silicide.", "In all 26 whole reactions that were checked against tabulated enthalpies (of metal halides, carbonyls and RuO₄), all four methods put the way from the gaseous precursor to the film too far uphill, by a mean 1.6 to 1.9 eV a molecule (47% to 57% of the mean size). Their spread doesn't show this error, and how it's shared among the steps is unknown.", "A random 162 steps were searched again on PET-MAD alone, about three times as hard and from another seed. In rev-vdW-DF2 its top was over 0.1 eV lower (about 14% of a typical barrier) in 24, and that much higher in 11. Only 10 of the lower ones were converged saddles that lead to the products, and those were at most 0.5 eV lower.", "As a test of the program alone, VASP made r²SCAN+rVV10 single points on the same structures for 1099 steps of smaller fragments without spin. Its barriers differed from our DFT code's by a mean 0.004 eV (0.6% of their mean size), and by at most 0.03."], "outcome": "On the lowest proposed path DFT found no saddle, and its start relaxed straight to the products. The top is no stationary point: DFT relaxed it with its reacting coordinates held where PET-MAD's path was highest, and with springs on any other bond within the adsorbate that was about to part.", "top_above_the_reactants_eV": {"r²SCAN+rVV10": 0.43, "optB88-vdW": 0.49, "RPBE": 0.66}, "reaction_energy_eV": {"rev-vdW-DF2": -0.13, "r²SCAN+rVV10": -0.14, "optB88-vdW": -0.11, "RPBE": 0.03, "range": "0.17 eV, 166% of their mean size (0.03 eV without RPBE)", "signs": "too near zero to tell"}, "rates": {"about": "By transition-state theory, at kT/h over the highest in free energy of the top and the two sides, with no tunnelling, diffusion or count of equivalent paths. Where two fragments meet, a constant is per site, and is to be multiplied by both coverages. The adsorbate's atoms vibrate harmonically on a rigid slab, with imaginary modes and those under 50 cm⁻¹ raised to that, which understates the entropy of what is loosely bound.", "°C": [200, 300, 400], "forward": {"rev-vdW-DF2_zero_point_change_to_the_top_eV": 0.0, "rev-vdW-DF2_prefactor_over_the_top_at_300_°C_per_s": "9.8e+11", "log10_rate_constant_per_s": {"rev-vdW-DF2": [7.2, 8.0, 8.6], "r²SCAN+rVV10": [7.4, 8.2, 8.8], "optB88-vdW": [6.7, 7.6, 8.3], "RPBE": [5.0, 6.2, 7.1], "range": [2.4, 2.0, 1.7], "range_without_RPBE": [0.7, 0.6, 0.5]}}, "backward": {"rev-vdW-DF2_zero_point_change_to_the_top_eV": -0.01, "rev-vdW-DF2_prefactor_over_the_top_at_300_°C_per_s": "4.2e+12", "log10_rate_constant_per_s": {"rev-vdW-DF2": [6.5, 7.6, 8.4], "r²SCAN+rVV10": [6.6, 7.7, 8.4], "optB88-vdW": [6.3, 7.4, 8.2], "RPBE": [6.0, 7.2, 8.0], "range": [0.6, 0.5, 0.4], "range_without_RPBE": [0.3, 0.3, 0.2]}}}, "in_rev-vdW-DF2": {"apart": {"MoO(OH)Cl2*": "Mo to 3 Mo and 3 Si; Cl to 2 Mo; O to 1 Si; O to 2 Mo", "MoOCl2*": "Mo to 3 Mo and 3 Si; Cl to 2 Mo (×2); O to 1 Si", "OH*": "O to 2 Mo"}, "along_the_path": {"top": {"eV_against_the_top_on_the_structures_mesh": 0.0, "parting_Mo1–O4_Å": 2.5, "bonded": "Mo to 3 Mo and 3 Si; Cl to 2 Mo (×2); O to 1 Si (×2)"}, "after": {"eV_against_the_top_on_the_structures_mesh": -0.13, "parting_Mo1–O4_Å": 3.31, "bonded": "Mo to 3 Mo and 3 Si; Cl to 2 Mo (×2); O to 1 Si (×2)"}}, "at_the_top": {"bonds_to_the_slab_Å": {"Mo1–Si(s)": [2.42, 2.56, 2.62], "Mo1–Mo(s)": [2.7, 2.91, 3.05], "Cl2–Mo(s)": [2.5, 2.58], "Cl3–Mo(s)": [2.49, 2.63], "O4–Si(s)": [1.74], "O6–Si(s)": [1.67]}, "own_bonds_Å": {"Mo1–Cl2": 2.73, "Mo1–Cl3": 2.52, "Mo1–O4": 2.5, "O4–H5": 0.98, "Mo1–O6": 2.01}, "bader_charge_e": -2.37, "bader_charges_e": {"Mo1": 0.81, "Cl2": -0.55, "Cl3": -0.55, "O4": -1.33, "H5": 0.58, "O6": -1.34}, "work_function_eV": {"clean": 4.92, "with_it": 4.75}, "d_band_centre_of_the_bonded_atoms_when_clean_eV": -0.34, "largest_move_of_a_slab_atom_Å": 0.29, "wavenumbers_cm-1": "44 122 127 150 155 172 194 212 223 243 257 290 455 539 549 651 911 3537", "structure_Å": "Mo1 0.00 0.00 0.67; Cl2 2.63 -0.46 1.22; Cl3 -0.51 2.40 1.22; O4 -2.19 -0.37 1.80; H5 -1.93 -1.17 2.32; O6 -0.04 -1.80 1.55; Mo(s) -0.56 -0.71 -1.88; Si(s) 1.21 1.12 -1.11; Mo(s) -1.71 1.79 -0.87; Mo(s) 2.05 -1.59 -0.93; Si(s) -2.39 -0.72 0.11; Si(s) -0.50 -2.51 0.11; Mo(s) 3.80 0.38 -0.93; Mo(s) 0.17 3.70 -0.96"}}, "notes": ["Another path has a saddle in rev-vdW-DF2, at +0.64 eV from this top."], "run_times": ["a search for a fragment's poses with the learned potential PET-MAD (60 atoms): 692 s on 16 vCPUs (AMD EPYC).", "a search for a step's saddles with the learned potential PET-MAD, 2 runs (60 atoms): 904 to 1,113 s each on 16 vCPUs (AMD EPYC).", "rev-vdW-DF2 search for a saddle and its ends in our DFT code, with the learned potential PET-MAD choosing the steps, 4 runs (60 atoms): 203 to 1,942 s each on 16 vCPUs (AMD EPYC, Intel Xeon).", "rev-vdW-DF2 relaxation of a slab in our DFT code (54 atoms): 20 s on 16 vCPUs (AMD EPYC).", "rev-vdW-DF2 single point on a slab in our DFT code, with a search for lower electronic states, 3 runs (54 to 60 atoms): 14 to 224 s each on 16 vCPUs (AMD EPYC, Intel Xeon).", "r²SCAN+rVV10 single point on a slab in our DFT code, with a search for lower electronic states, 2 runs (54 to 60 atoms): 105 to 438 s each on 16 vCPUs (Intel Xeon).", "optB88-vdW single point on a slab in our DFT code, with a search for lower electronic states, 2 runs (54 to 60 atoms): 19 to 70 s each on 16 vCPUs (AMD EPYC, Intel Xeon).", "RPBE single point on a slab in our DFT code, with a search for lower electronic states, 2 runs (54 to 60 atoms): 16 to 37 s each on 16 vCPUs (AMD EPYC, Intel Xeon).", "searches for saddles and their ends with a learned potential, and not DFT (60 atoms): 22 s on one shared H100.", "rev-vdW-DF2 force constants of an adsorbate by finite differences in our DFT code (60 atoms): 420 s on 16 vCPUs (AMD EPYC)."]}